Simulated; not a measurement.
{"formula": "AgIn2SbTe2", "space_group": "Cmc2_1", "property": "spontaneous polarisation and its reversal", "method": {"name": "r²SCAN+rVV10, with a search for a non-polar structure from which the Berry phase could be followed, at 0 K", "program": "The DFT code, with our own scripts for that search", "known_error": "In our tests on eight crystals a second program repeated the reference's energy within about 4 meV per atom, but those references all had sound paths to their crystals, and lay less than 200 meV per atom above them."}, "notes": ["The reference was relaxed with its symmetry held, and is given with its own axes, origin and order of sites.", "The search went on to far references, which take a large shear, or a shift of over 1.2 Å for some atom or 0.56 Å as a root mean square.", "Of three far references that were found, DFT was given only the one that a learned potential, PET-OMat, chose after relaxing each itself. No value here is the potential's.", "References were sought only in the crystal's primitive cell. An antipolar order that needs a larger cell wasn't tried, and could lie far lower, even below the crystal.", "The values leave out spin–orbit coupling.", "The remaining notes are on the crystal's structure and ground state.", "r²SCAN+rVV10 puts Cu's and Ag's filled d levels too high, so such a compound's gap is typically 0.6 to 1.1 eV too narrow, and can close."], "caution": "Some of these results are doubtful; see the notes after them.", "values": {"spontaneous_polarisation_μC_per_cm2": null, "switching_barrier_upper_bound_meV_per_atom": null, "polar_well_depth_upper_bound_meV_per_atom": null, "ideal_switching_field_upper_bound_MV_per_cm": null, "reference_energy_above_the_crystal_meV_per_atom": 116, "reference_structure": {"space_group": "Cmcm", "cell": {"a": 13.9, "b": 9.156, "c": 6.069}, "sites": [["Ag", "4c", 0, 0.1647, 0.25], ["In", "8g", 0.1613, 0.6732, 0.25], ["Sb", "4c", 0, 0.8664, 0.25], ["Te", "8g", 0.163, 0.3483, 0.25]]}}, "structure": {"cell": {"a": 13.727, "b": 7.895, "c": 7.571}, "sites": [["Ag", "4a", 0, 0.1789, 0], ["In", "8b", 0.154, 0.3202, 0.4859], ["Sb", "4a", 0, 0.1376, 0.3532], ["Te", "8b", 0.168, 0.3369, 0.8666]], "relaxed_in": "r²SCAN+rVV10", "starting_structure": "a calculated one from the Alexandria database"}, "ground_state": {"method": "r²SCAN+rVV10", "program": "dft", "energy_above_hull_meV_per_atom": 85, "magnetic_order": "none"}, "notes_on_the_results": {"notes": ["No polarisation or barrier is given. The reference is a non-polar structure halfway to the reversed crystal, but it has no gap, or one under 0.15 eV, in r²SCAN+rVV10 (whose gaps are usually too narrow). Each atom is taken straight to a nearby place of its kind in the reversed copy, so routes on which a group turns far, and most on which layers slide, aren't tried.", "With no path to it, a reference this high says little of how firmly the crystal is polar, and no depth is given for the polar well.", "A far one, in space group I4/mmm, lies 35.7 meV per atom above the crystal. It gives no polarisation, since it has no gap, or one under 0.15 eV, in r²SCAN+rVV10 (whose gaps are usually too narrow)."]}, "run_times": {"this_property": ["r²SCAN+rVV10 relaxation, 4 runs (12 atoms): from 19 s (48 k-points, 11 steps) to 22 s (96 k-points, 8 steps) on 16 vCPUs (AMD EPYC), summing to 81 s.", "r²SCAN+rVV10 single point, 2 runs (12 atoms): 9 s (252 k-points) and 12 s (256 k-points) on 16 vCPUs (AMD EPYC).", "The learned potential PET-OMat, screening of polarisation-switching paths (12 atoms, 3 paths): 25 s on 4 vCPUs (AMD EPYC).", "Together these used 29 vCPU-minutes."]}}